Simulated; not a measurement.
{"film": "amorphous In–Ga oxide (In:Ga = 1:1)", "defect": "an oxygen vacancy", "series": "Oxygen vacancies in amorphous In–Ga oxide (In:Ga = 1:1), from site to site", "method": "Plane-wave PAW DFT in our DFT code, at the one k-point (¼, ¼, ¼) and at the film's own fixed lattice. r²SCAN found the structures, with the middle of a smooth cutoff at 330 eV in the searches and then at 540 eV. HSE06, DD-PBE0 and HISS are single points at those structures, at 510 eV. DD-PBE0 has 1/ε∞ = 0.275 of exact exchange, by the film's calculated ε∞, and HISS is a double range-separated hybrid. An even number of electrons was relaxed without spin, and then tested for a lower magnetic state in r²SCAN, but in the hybrids only at saddles with a narrow gap. \"HSE06, relaxed\" is no single point, but has each structure converged again in HSE06. At each charge DFT relaxed starting structures about the site, and for a full shell that stayed there a learned potential proposed more. The lowest form at the site was taken, which needn't be the lowest in the cell. Where hops were searched, it then settled, step by step, into any lower minimum that it reaches with its electrons kept, either over less than 0.2 eV or, if that minimum is no hop away, by a way no higher than its lowest hop. Values are for the settled form unless they say otherwise. A vacancy lies at that O site of the perfect film which is left over when all O are matched to those by the least movement, so it can move while trapped electrons stay on some of the same metals. An ionised one often settles at another site, and its main level then includes that move. Annealing, which wasn't done, would let an ionised one find lower sites and the glass close up further about it, and so raise its levels. A formation energy has the Fermi level at the conduction edge, counts O from ½O₂ and H from ½H₂ at rest, and has Kumagai and Oba's correction for a charge's images. A level (q/q′) is the Fermi level at which those charges tie. Levels are counted from the same method's conduction edge in the perfect cell, with its atoms at rest, so a negative one is in the gap and a positive one in the band. That edge is at Γ, from a 2×2×2 mesh. Electrons that spread over more than a quarter of the atoms are the band's, and give no value. Atoms' shares and charges, lengths and harmonic wavenumbers are r²SCAN's. A free energy adds the ideal gas and three modes for each atom that comes or goes, and no other change in the film's vibrations or edges. To see whether the glass itself had relaxed, each full shell's form was undone, with any missing O put back in the best of up to 25 holes. A form one hop away wasn't, and may include such a gain. It's the end of one of the lowest few hops, and others may end lower. In, Ga and Zn count as bonded to O within 2.65, 2.35 and 2.5 Å, and to H within 2.45, 2.2 and 2.25. A bond to O is broken or made if it passes that by 0.15 Å on both sides. Coordinates are in Å from the O, the vacant site, the H or the middle of two H.", "film's_making": "The film is modelled by 8 cubic, periodic and stoichiometric cells of 180 atoms, with no surface and no hydrogen of their own. A learned potential cooled each from a melt, at 10 K/ps from 1,900 to 700 K, at no pressure. r²SCAN relaxed the cells to zero pressure, though a cube keeps a shear stress of about 1 GPa, and aged them: it put a vacancy (neutral, and +2) or a proton at each O, or a hydride beside each metal atom, relaxed, undid that and relaxed again, and kept any form that was over 0.04 eV lower with no O–O or metal–metal bond. A wider search can still find lower ones. A sputtered or ALD film isn't made so, and its structure may differ.", "known_errors": "At 34 sites r²SCAN's search was repeated with twice the effort and another seed. Of their 60 forms, 49 kept their energy within 0.05 eV. Seven came out lower, by up to 0.4 eV (about 30% of r²SCAN's gap), and four higher, by up to 0.75. Forms in five compositions were relaxed again in cells eight times as large, in r²SCAN at the lower cutoff and with no new search. Some bare vacancies then gave their electrons to the band, and fell by 0.4 to 1.5 eV (30% of r²SCAN's gap or more), so the small cell can hold forms that a film wouldn't. They were all three neutral ones whose filled level lay within 0.3 eV of the conduction edge, three of 13 from there to 0.7, and seven of nine at +1 within 0.6, but none of 13 deeper forms. With electrons kept at the defect, 39 levels moved by 0.05 eV (root mean square; 4% of that gap), and 81 formation energies by 0.06, but 20 others, in which more than five atoms move over 0.5 Å, by 0.18 (15%). At the same structures, 16 r²SCAN levels differed in VASP by 0.04 eV, and 40 formation energies by 0.07 (root mean squares; 3 and 5% of the gap). From each method's conduction edge, 29 levels lay on average 0.57 eV higher in r²SCAN than in the RPA with G₀W₀'s edge, and 0.40 higher in HSE06 (19 and 14% of G₀W₀'s gap). DD-PBE0's and HISS's differed from the RPA's by 2 and 5% of it (root mean squares), though their gaps are 17% wider. Where the ionised vacancy barely stays at its site, how far it settles depends on the search. ", "lab_check": "We found no measured thermodynamic level or formation energy of this defect in an amorphous film, so those and their trends with composition are unchecked. In crystalline ZnO, each method makes the vacancy deep, with no stable +1 charge, as is observed. Its filled level's depth there was 32% (1.0 eV) less than its absorption peak's energy in HSE06, which misses our bar of 0.8 eV, and 9 to 11% less in DD-PBE0 and HISS. With no bar set, 53 neutral vacancies' filled levels in amorphous InGaZnO₄ were compared with the mean optical depths of states in two sorts of transistor, which were put down to vacancies only by comparison with DFT. On average HSE06's were 17 and 31% too shallow, DD-PBE0's 36 and 13% too deep, and HISS's within 15%. HSE06's gap of amorphous InGaZnO₄ is 21% under measured ones, and DD-PBE0's and HISS's are 8 to 9% over.", "cell": {"atoms": "In36 Ga36 O108", "side_Å": 13.21, "film's_density_g/cm³": 6.02}, "site": "cell 2, site 133 (InGa2), an O that was chosen at random, apart from its cell's others, but its defect then led to a lower form of the cell, in which it needn't be a typical one", "that_O_in_the_perfect_film": {"its_metals_(and_how_many_O_each_has)": "Ga at 1.91 Å (4 O), Ga at 1.92 Å (5 O), In at 2.15 Å (6 O)", "Bader_charge_e": -1.31, "electron's_potential_energy_over_the_mean_at_O_eV": -0.45, "atoms_within_3.5_Å_xyz": "O 0.00 0.00 0.00; Ga -0.16 -1.90 -0.01; Ga 0.45 0.60 -1.76; In -1.56 1.41 0.47; O -1.35 1.45 -1.91; O 2.07 -0.47 -1.80; In 1.65 0.92 2.14; O -1.10 -2.31 1.48; O -0.12 2.13 2.07; O 1.58 -2.57 0.06; O 1.16 2.39 -1.57; O -0.19 -2.61 -1.77; Ga 2.92 -1.37 -0.34; O -3.21 0.26 -0.50; O 3.07 -0.36 1.30; O -1.80 0.07 2.90"}, "cell's_gap_eV": {"r²SCAN": 1.56, "HSE06": 2.62, "DD-PBE0": 3.57, "HISS": 3.61, "HSE06, relaxed": 2.66}, "calculated_static_permittivity_in_the_correction": 12.9, "charges": [{"charge": "+2", "starting_structures": "29, of which 13 went to another place or bonding", "has_settled_at_another_O_site": {"its_metals_(and_how_many_O_each_has)": "Ga at 1.89 Å (5 O), Ga at 2.00 Å (5 O), Ga at 2.01 Å (5 O), In at 2.39 Å (6 O)", "Bader_charge_e": -1.33, "electron's_potential_energy_over_the_mean_at_O_eV": 0.05}, "from_the_chosen_site_Å": 2.75, "film's_change": {"furthest_move": "O by 2.63 Å", "move_over_0.5_Å": "1 O", "bonds_broken": "2 Ga–O", "bonds_made": "1 Ga–O"}, "atoms_within_3.5_Å_xyz": "O -0.06 1.76 1.27; O -1.63 -1.00 1.06; Ga 2.06 -0.84 0.24; Ga 1.01 2.04 -0.24; Ga -1.79 -1.11 -0.92; O 0.96 1.19 -1.90; O 1.54 -1.28 -1.45; O 1.27 -1.42 1.80; In -0.25 -0.20 2.64; O 2.51 1.00 0.42; O -1.20 -0.63 -2.64; Ga -0.70 1.15 -2.71; O -3.17 0.15 -0.76", "formation_energy_eV": {"r²SCAN": 2.8, "HSE06": 2.94, "DD-PBE0": 3.77, "HISS": 3.92, "HSE06, relaxed": 3.03}, "of_which_the_images'_correction_in_r²SCAN_eV": 0.43, "a_lower_form_one_hop_away": {"hop": "the vacancy moves", "barrier_in_r²SCAN_eV": 0.37, "formation_energy_eV": {"r²SCAN": 2.51, "HSE06": 2.66, "DD-PBE0": 3.5, "HISS": 3.74, "HSE06, relaxed": 2.77}}, "formation_energy_at_the_chosen_site,_before_it_settles_eV": {"r²SCAN": 4.25, "HSE06": 4.34, "DD-PBE0": 5.18, "HISS": 5.4, "HSE06, relaxed": 4.42}}, {"charge": "+1", "starting_structures": "7, of which 3 gave electrons to the conduction band", "trapped_electrons": {"of_the_highest_filled_level": "Ga with 3 O has 26% (and gains 0.46 e), Ga with 4 O has 11% (and gains 0.18 e)", "closest_of_those_metals": "Ga–Ga at 3.06 Å, against 3.12 in the perfect film"}, "film's_change": {"furthest_move": "In by 1.58 Å", "move_over_0.5_Å": "2 In and 4 O", "bonds_broken": "4 In–O and 1 Ga–O", "bonds_made": "4 In–O"}, "trapped_electrons'_Kohn–Sham_level_eV": {"r²SCAN": -0.57, "HSE06": -1.06, "DD-PBE0": -1.91, "HISS": -1.64, "HSE06, relaxed": -1.18}, "formation_energy_eV": {"r²SCAN": 4.67, "HSE06": 4.75, "DD-PBE0": 5.21, "HISS": 5.56, "HSE06, relaxed": 4.79}, "of_which_the_images'_correction_in_r²SCAN_eV": 0.09}, {"charge": "0", "starting_structures": "34, of which 5 gave electrons to the conduction band", "trapped_electrons": {"of_the_highest_filled_level": "Ga with 4 O has 19% (and gains 0.59 e), Ga with 3 O has 19% (and gains 0.61 e)", "closest_of_those_metals": "Ga–Ga at 2.56 Å, against 3.12 in the perfect film"}, "film's_change": {"furthest_move": "In by 1.61 Å", "move_over_0.5_Å": "2 In and 3 O", "bonds_broken": "5 In–O and 2 Ga–O", "bonds_made": "5 In–O"}, "atoms_within_3.5_Å_xyz": "Ga -0.18 -1.66 -0.32; Ga 0.08 0.54 -1.61; O -0.38 1.33 1.82; In -2.14 0.10 1.21; O -1.16 -1.91 1.34; O 2.00 -0.42 -1.79; O 1.50 -2.46 0.00; O 0.78 2.40 -1.43; In 1.64 0.98 2.21; O -1.68 1.54 -2.01; Ga 2.89 -1.29 -0.33; O 3.06 -0.20 1.27; O -0.22 -2.74 -1.89; O -3.33 0.09 -0.46; O 0.11 0.10 -3.47", "trapped_electrons'_Kohn–Sham_level_eV": {"r²SCAN": -0.87, "HSE06": -1.48, "DD-PBE0": -2.34, "HISS": -2.09, "HSE06, relaxed": -1.57}, "formation_energy_eV": {"r²SCAN": 4.37, "HSE06": 4.2, "DD-PBE0": 4.26, "HISS": 4.64, "HSE06, relaxed": 4.2}, "a_lower_form_one_hop_away": {"hop": "the vacancy moves", "barrier_in_r²SCAN_eV": 1.47, "formation_energy_eV": {"r²SCAN": 3.29, "HSE06": 3.03, "DD-PBE0": 3.1, "HISS": 3.49, "HSE06, relaxed": 3.03}}}], "level_(+2/0)_from_the_conduction_edge_eV": {"r²SCAN": 0.79, "HSE06": 0.63, "DD-PBE0": 0.25, "HISS": 0.36, "HSE06, relaxed": 0.59}, "that_level_with_the_lower_forms_one_hop_away_eV": {"r²SCAN": 0.39, "HSE06": 0.18, "DD-PBE0": -0.2, "HISS": -0.13, "HSE06, relaxed": 0.13}, "stable_charge_at_the_conduction_edge,_before_any_hop": {"r²SCAN": "+2", "HSE06": "+2", "DD-PBE0": "+2", "HISS": "+2", "HSE06, relaxed": "+2"}, "those_methods_agree_on_it": true, "levels_with_every_charge_at_the_chosen_site_eV": {"(+2/0)": {"r²SCAN": 0.06, "HSE06": -0.07, "DD-PBE0": -0.46, "HISS": -0.38, "HSE06, relaxed": -0.11}, "(+2/+1)": {"r²SCAN": 0.41, "HSE06": 0.41, "DD-PBE0": 0.03, "HISS": 0.16, "HSE06, relaxed": 0.38}, "(+1/0)": {"r²SCAN": -0.3, "HSE06": -0.55, "DD-PBE0": -0.95, "HISS": -0.92, "HSE06, relaxed": -0.59}}, "correlation_energy_U_there,_the_second_electron's_level_less_the_first's_eV": {"r²SCAN": -0.71, "HSE06": -0.96, "DD-PBE0": -0.99, "HISS": -1.08, "HSE06, relaxed": -0.96}, "notes": ["Adding this defect and undoing it lowered the cell by 0.46 eV in r²SCAN, so the search began again from the lower cell, in which the chosen O may have moved, and all values are counted from that.", "At charge +2, a plain relaxation, as the O left it, took the vacancy to another site, and lower than its form at the chosen site settled, so it settled from there instead.", "At charge +1, in r²SCAN, the highest filled level lies over the conduction edge or within 0.6 eV of it, so in a larger cell the band may take its electrons.", "In DD-PBE0 and HISS, the other charge is the stable one after that hop."], "note_on_the_runs": "A run of rough relaxations has up to four, with the time of all and the steps of the longest.", "run_times": ["rough r²SCAN relaxations of a search, in our DFT code, 97 runs (179 to 180 atoms): 43 to 978 s each on 8 vCPUs (AMD EPYC, Intel Xeon).", "relaxations with a learned potential, and not DFT, 4 runs (179 atoms): 5 to 10 s each on one shared H100.", "r²SCAN relaxation and single point, in our DFT code, 7 runs (179 to 180 atoms): 189 to 423 s each on 8 vCPUs (AMD EPYC, Intel Xeon).", "rough r²SCAN relaxations of a search, in our DFT code, 9 runs (179 to 180 atoms): 112 to 1,246 s each on 4 vCPUs (AMD EPYC, Intel Xeon).", "single points in HSE06, DD-PBE0, HISS, with the search for lower states, in our DFT code, 3 runs (179 atoms): 49 to 145 s each on one H100.", "HSE06 relaxation and single point, in our DFT code, 3 runs (179 to 180 atoms): 422 to 616 s each on 16 vCPUs (AMD EPYC, Intel Xeon).", "HSE06 relaxation and single point, in our DFT code, 2 runs (179 atoms): 25 to 63 s each on one H100.", "single points in HSE06, DD-PBE0, HISS, with the search for lower states, in our DFT code, 2 runs (179 to 180 atoms): 831 to 1,069 s each on 16 vCPUs (AMD EPYC, Intel Xeon).", "the molecule O₂ in each method, in our DFT code (2 atoms): 256 s on 8 vCPUs (AMD EPYC).", "r²SCAN force constants by finite differences, in our DFT code (180 atoms): 184 s on 8 vCPUs (AMD EPYC).", "single points in r²SCAN, HSE06, DD-PBE0, HISS, with the search for lower states, in our DFT code (180 atoms): 3,463 s on 32 vCPUs (AMD EPYC).", "single points in HSE06, with the search for lower states, in our DFT code (180 atoms): 41 s on one H100."]}